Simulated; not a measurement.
{"formula": "Y8SiTe4Se3", "space_group": "R-3m", "property": "band gap", "method": {"name": "HSE06, without phonons or spin–orbit coupling, but for the values that name the coupling", "program": "dft", "known_error": "In our tests HSE06 closed several narrow gaps, of up to 0.3 eV, and an optical one of 0.75 eV. A zero can also be false where the real crystal has a lower symmetry."}, "notes": ["The calculation keeps the crystal's symmetry, so it could miss a gap that needs orbitals or charges to order, or atoms to pair."], "structure": {"cell": {"a": 8.347, "c": 21.091}, "sites": [["Y", "6c", 0, 0, 0.2608], ["Y", "18h", 0.1615, 0.8385, 0.0719], ["Si", "3a", 0, 0, 0], ["Te", "3b", 0, 0, 0.5], ["Te", "9d", 0.5, 0, 0.5], ["Se", "9e", 0.5, 0, 0]], "relaxed_in": "r²SCAN+rVV10", "starting_structure": "a calculated one from the Alexandria database"}, "values": {"band_gap_eV": 0.0, "band_gap_with_spin_orbit_eV": 0.0}, "ground_state": {"method": "r²SCAN+rVV10", "program": "dft", "energy_above_hull_meV_per_atom": 12, "band_gap_eV": 0.0, "band_gap_with_spin_orbit_eV": 0.0, "magnetic_order": "none"}, "notes_on_the_results": {"notes": ["When HSE06 is made self-consistent with spin–orbit coupling, there is still no gap."]}, "run_times": {"this_property": ["HSE06 single point with band energies (16 atoms, 50 k-points, bands at 9 k-points): 78 s on 16 vCPUs (AMD EPYC).", "r²SCAN+SOC single point with band energies (16 atoms, 4×4×4 k-mesh, with a search for the band edges over many further k-points): 28 s on 16 vCPUs (AMD EPYC).", "HSE06+SOC single point with band energies (16 atoms, 50 k-points, bands at 4 k-points): 12 min on 16 vCPUs (AMD EPYC).", "r²SCAN single point (16 atoms, 3×3×3 k-mesh): 7 s on 4 vCPUs (AMD EPYC).", "r²SCAN single point (16 atoms, 6×6×6 k-mesh): 12 s on 16 vCPUs (AMD EPYC).", "r²SCAN single point with band energies (16 atoms, 5×5×5 k-mesh, bands at 65 k-points): 17 s on 16 vCPUs (AMD EPYC).", "Together these used 3.9 vCPU-hours."]}}